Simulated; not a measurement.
{"formula": "ZrMoGe", "space_group": "Pnma", "property": "pair of antisites", "of": {"defect": "Mo and Zr on each other's sites", "charge": 0}, "method": {"name": "r²SCAN supercell, relaxed in a fixed cell", "program": "dft", "known_error": "It wasn't checked against measurement; in our tests larger cells changed it by up to 0.52 eV, and may change it by more where the two atoms aren't neighbours or leave their sites."}, "notes": ["Two nearby atoms of unlike elements, from among Ge, Mo and Zr, were exchanged in a supercell of 48 atoms that repeats every 10.0 Å, and all atoms were relaxed in the fixed cell."], "structure": {"cell": {"a": 7.028, "b": 3.574, "c": 8.343}, "sites": [["Zr", "4c", 0.0485, 0.25, 0.1676], ["Mo", "4c", 0.1277, 0.25, 0.5598], ["Ge", "4c", 0.2509, 0.25, 0.8615]], "relaxed_in": "r²SCAN", "starting_structure": "a calculated one from the Materials Project"}, "values": {"energy_to_exchange_two_nearby_atoms_eV": 1.58}, "ground_state": {"method": "r²SCAN", "program": "dft", "energy_above_hull_meV_per_atom": 0, "magnetic_order": "none"}, "notes_on_the_results": {"notes": ["The cheapest pair is Mo–Zr (3.03 Å), whose exchange takes 1.58 eV.", "The mean distance to the atoms that were nearest to each site goes from 2.67 to 2.73 Å with Zr on Mo's site (2 Mo and 4 Ge, which end at 2.62 to 2.85 Å) and from 2.87 to 2.85 Å with Mo on Zr's site (1 Zr, 1 Mo and 5 Ge, which end at 2.69 to 3.07 Å).", "A learned potential (PET-OMat) gave DFT its first guesses, and found no other low minimum by pushing the atoms around this pair, leaving aside any in which it goes back. Also relaxed: Mo–Zr (3.15 Å), 0.13 eV higher; Mo–Zr (3.32 Å), 0.21 eV higher. Part of that comparison is only on the relaxation's coarser k-points. Further pairs were relaxed only with that potential, which puts Ge–Mo (2.66 Å), Ge–Mo (2.58 Å), Ge–Mo (2.73 Å) and 3 more higher, though it can misrank them."]}, "run_times": {"this_property": ["The learned potential PET-OMat, relaxations of a supercell with an antisite pair (48 atoms, 9 defect positions): 32 s on 16 vCPUs (AMD EPYC).", "r²SCAN relaxation in a fixed cell, 3 runs (48 atoms, 16 k-points): from 67 s (5 steps) to 3.8 min (4 steps) on 4 vCPUs, summing to 6.8 min.", "r²SCAN relaxation in a fixed cell (48 atoms, 16 k-points, 5 steps): 5 s on one H100 GPU.", "r²SCAN single point (48 atoms, 16 k-points, spin-polarised): 5 s on one H100 GPU.", "r²SCAN single point, 7 runs: from 9 s (12 atoms, 64 k-points) to 8.0 min (48 atoms, 16 k-points, spin-polarised) on 4 vCPUs, summing to 26 min.", "r²SCAN single point, 2 runs (48 atoms, 192 k-points): 3.8 to 4.1 min each on 16 vCPUs (Intel Xeon 6975P-C).", "Together these used 4.4 vCPU-hours and 10 s of an H100.", "Its runs, timed or not, include those on the perfect crystal."]}}